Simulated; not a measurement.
{"material": "amorphous SiO₂/largely crystalline HfO₂ with an oxide layer of 75% Ho and 25% U", "family": "dipole layers between amorphous silica and largely crystalline hafnia", "design": {"dopant": "U", "codopant": "Ho", "share": 75}, "added_cations_1e14_per_cm2": {"Ho": 5.44, "U": 1.81}, "method": "Learned potentials made this structure. NEP89 quenched the two films, and PET-MAD relaxed them, and then, with every mass set to 25 u, melted the middle of the stack at 5000 K, held it at 3200 K for 4.5 ps, cooled it to 1400 K in 9 ps and then to 100 K, and relaxed it. r²SCAN in our DFT code at 500 eV (PAW, Γ point, dipole correction) then relaxed it for up to 12 steps, towards 0.12 eV/Å. Atoms tagged 0 stayed where the potentials put them, and those tagged 2 moved as one body. The undoped stacks' and crystalline oxides' values were calculated beforehand in our DFT code, with the same PAW files. A threshold shift is the vacuum step of a blank, which is the same stack with a layer of HfO₂, less this stack's. The learned potential is poor for open 4f shells, so it melted Y in place of Ho, and only the DFT relaxation tells the two apart. There Ho is trivalent, with its 4f electrons held in the core, so their levels are left out of the gap.", "check_against_measurements": "This method missed its check: for six elements, differences between mean shifts were 0.32 V off, where 0.25 was allowed and predicting no change gives 0.44. That supports a large change's direction, and not its size. The other quantities are unchecked. No measured shift was compared for Ho. No measured shift was compared for U.", "limits": "There is no silicon channel, gate metal or fixed charge, and the layer was put at the interface by hand. The potentials have no explicit long-range electrostatics. PET-MAD's energies favour large dipoles more than r²SCAN's do, so it probably exaggerates differences between layers. The slab's free faces can set its gap. The melt's height is fixed by an assumed volume for each oxide, which the added thickness mostly repeats.", "note": "This is one small glass. Its step scatters from glass to glass by 0.6 to 1.2 V, depending on the layer, so only the mean of many is a prediction. A state's shares are as our DFT code divides it among the atoms, and another division would give other shares.", "caution": "Some of these results are doubtful; see the notes after them.", "zero_of_the_shifts": "The blank only adds HfO₂ to HfO₂, which should shift nothing, yet its vacuum step lies 0.26 ± 0.05 V from that of the stack with no layer, for an unknown cause. So the zero of these shifts is unsure by about that much, and those from the blank were mostly more negative than the measured ones. This layer's mean shift is negative from the blank and positive from the stack with no layer, so the calculation doesn't show which way it moves a threshold.", "threshold_shift_of_all_cells_V": {"mean": -0.225, "standard_error": 0.073, "cells": 126, "mean_from_the_stack_with_no_layer": 0.042}, "r2SCAN": {"vacuum_step_hafnia_less_silica_eV": -1.232, "slab_gap_eV": 1.935, "highest_filled_state_shares": {"O": 0.95, "Si": 0.0, "Hf": 0.05, "Ho": 0.0, "U": 0.0}, "lowest_empty_state_shares": {"O": 0.11, "Si": 0.0, "Hf": 0.01, "Ho": 0.0, "U": 0.88}, "threshold_shift_V": -0.292, "largest_force_left_eV_per_angstrom": 0.094, "dopants": {"Ho": {"effective_coordination_number": 5.02, "oxygen_bond_angstrom": 2.231, "share_of_its_oxygens_on_Si": 0.4, "share_of_its_oxygens_on_Hf": 0.7}, "U": {"effective_coordination_number": 5.12, "oxygen_bond_angstrom": 2.069, "share_of_its_oxygens_on_Si": 0.09, "share_of_its_oxygens_on_Hf": 0.73}}, "Si_O_Si_bridges": 42, "oxygens_on_one_Si": 13, "O_O_bonds": 0}, "structure_from_the_learned_potentials": {"cell_angstrom": [10.5, 10.5, 30.0], "elements": "O Si Si O O O Si O O O O Si O Si Si O Si Si O O O Si Si O O O O O O O O O Si O O O Si Si O O O Si O O O O Si O Si O Si O O O O Si O O Si Si O O Si Si O O Si O Si O O O Hf O O Hf O O Hf O O O Hf Hf Hf O O Hf O O Hf O O Hf O O O Hf O O O O O O Hf Hf O O O O O O O O O O O Hf Hf O O O O O O Hf Hf O O Hf O O Hf Hf Hf O O O O Hf O Hf Hf Hf Ho O Ho O Ho O U Ho O Ho O O O O O O U O O O O O Ho", "tags": "11011110011110101111101110110111100101000000001100000110011111001001000012212211222112212211122211111112211121121222122111212212221122222111122111111111111111111111111", "positions_angstrom": [[4.25, 1.785, 9.639], [2.014, 8.581, 9.6], [0.545, 3.571, 9.052], [1.622, 2.381, 9.632], [10.222, 4.222, 10.276], [1.684, 3.998, 13.461], [4.281, 0.569, 12.406], [4.433, 6.752, 5.465], [5.133, 9.379, 5.961], [6.603, 9.95, 14.329], [4.833, 5.427, 9.694], [8.742, 4.907, 10.577], [1.516, 6.642, 12.699], [8.955, 9.348, 7.101], [8.748, 5.999, 13.419], [5.259, 4.156, 5.521], [0.581, 7.894, 12.274], [0.942, 9.786, 14.741], [0.752, 9.238, 13.179], [4.19, 9.722, 13.375], [2.082, 5.946, 15.176], [8.358, 6.497, 8.355], [5.089, 9.404, 14.713], [1.94, 4.913, 18.759], [2.788, 1.066, 11.725], [4.256, 7.725, 7.902], [8.848, 6.391, 9.892], [9.754, 2.612, 14.409], [6.817, 6.023, 8.279], [5.419, 5.608, 16.686], [9.136, 7.316, 19.012], [8.58, 4.756, 17.33], [5.636, 0.827, 9.634], [9.848, 2.943, 8.078], [9.446, 10.3, 8.315], [1.832, 8.627, 15.48], [4.066, 5.213, 5.899], [2.756, 1.24, 10.06], [5.896, 3.523, 7.931], [5.955, 1.586, 6.006], [10.474, 4.151, 5.788], [6.244, 3.152, 6.385], [1.408, 8.662, 8.138], [2.59, 8.597, 5.898], [10.284, 9.016, 6.176], [8.441, 7.936, 7.675], [1.924, 7.193, 16.239], [2.625, 10.128, 9.679], [6.064, 0.06, 6.619], [7.864, 3.404, 6.199], [1.165, 8.214, 6.605], [2.559, 4.74, 5.451], [1.379, 4.453, 7.954], [7.24, 1.165, 9.626], [5.313, 0.116, 11.146], [1.242, 4.994, 6.403], [0.971, 6.608, 6.434], [2.791, 7.092, 9.688], [1.265, 5.491, 13.832], [8.7, 0.266, 9.774], [8.15, 9.412, 10.473], [7.345, 4.238, 10.019], [9.262, 3.897, 6.863], [3.867, 6.323, 8.692], [8.662, 4.966, 12.163], [5.434, 0.229, 8.119], [4.122, 8.143, 6.304], [9.768, 1.059, 10.692], [6.134, 4.733, 8.992], [9.126, 5.378, 7.505], [7.634, 10.082, 6.462], [3.843, 5.244, 7.498], [8.157, 0.55, 15.148], [5.578, 7.756, 22.732], [5.576, 10.479, 22.539], [8.927, 3.19, 20.534], [9.077, 7.755, 22.731], [7.329, 5.269, 24.493], [6.096, 5.859, 14.803], [9.951, 9.806, 15.5], [9.08, 10.479, 22.539], [0.326, 2.828, 24.543], [9.077, 3.976, 24.12], [3.768, 4.877, 17.728], [7.327, 0.307, 18.857], [3.826, 5.27, 24.494], [9.075, 2.505, 22.731], [0.536, 6.295, 19.064], [3.826, 8.078, 24.546], [7.327, 2.828, 24.549], [9.278, 8.716, 20.597], [9.298, 9.848, 18.769], [8.836, 1.858, 18.995], [9.078, 9.225, 24.122], [0.328, 8.078, 24.545], [0.328, 0.02, 24.496], [4.341, 4.098, 19.462], [7.501, 5.999, 19.047], [8.864, 0.28, 13.263], [4.862, 4.795, 13.896], [9.751, 4.8, 19.751], [7.311, 6.963, 20.862], [0.466, 9.848, 20.552], [0.326, 5.27, 24.494], [2.078, 3.975, 24.12], [5.336, 7.809, 17.156], [3.812, 7.272, 21.028], [7.433, 7.024, 13.552], [7.327, 0.018, 24.496], [3.56, 3.393, 16.554], [7.924, 4.948, 14.607], [9.079, 5.229, 22.536], [10.459, 2.298, 17.067], [2.078, 10.478, 22.539], [5.578, 5.23, 22.537], [5.578, 2.505, 22.733], [1.567, 10.269, 17.826], [5.578, 3.976, 24.12], [7.327, 6.641, 23.02], [0.293, 7.171, 20.985], [7.316, 1.781, 20.963], [7.356, 9.499, 20.426], [2.078, 2.504, 22.731], [7.298, 7.298, 17.078], [3.827, 2.829, 24.546], [3.827, 1.389, 23.022], [5.59, 2.804, 20.381], [7.328, 8.077, 24.547], [2.076, 5.229, 22.537], [2.077, 9.225, 24.121], [3.79, 9.692, 20.141], [5.648, 9.315, 18.54], [0.326, 6.64, 23.019], [5.578, 9.226, 24.122], [0.326, 1.39, 23.02], [2.077, 7.756, 22.729], [3.827, 0.019, 24.497], [5.678, 1.534, 18.82], [5.574, 6.81, 19.003], [2.192, 8.665, 20.735], [0.488, 6.935, 17.011], [7.326, 1.39, 23.022], [3.827, 6.641, 23.019], [5.486, 8.298, 20.422], [9.135, 8.422, 17.066], [10.172, 5.641, 14.274], [2.281, 3.42, 20.476], [5.248, 7.775, 14.983], [0.176, 1.375, 12.648], [7.661, 10.21, 16.919], [9.216, 3.658, 15.915], [3.543, 3.214, 14.399], [3.867, 1.991, 21.006], [3.806, 0.351, 18.245], [4.726, 1.765, 13.337], [0.275, 2.252, 20.762], [7.135, 4.206, 19.92], [9.538, 7.424, 12.536], [4.585, 9.794, 16.217], [1.462, 0.762, 14.456], [0.364, 0.985, 18.698], [7.634, 2.286, 15.867], [0.918, 8.405, 10.783], [2.192, 1.898, 18.906], [3.303, 7.017, 17.104], [1.817, 7.812, 19.082], [7.833, 9.034, 12.472]]}, "structure_after_r2SCAN": {"cell_angstrom": [10.5, 10.5, 30.0], "elements": "O Si Si O O O Si O O O O Si O Si Si O Si Si O O O Si Si O O O O O O O O O Si O O O Si Si O O O Si O O O O Si O Si O Si O O O O Si O O Si Si O O Si Si O O Si O Si O O O Hf O O Hf O O Hf O O O Hf Hf Hf O O Hf O O Hf O O Hf O O O Hf O O O O O O Hf Hf O O O O O O O O O O O Hf Hf O O O O O O Hf Hf O O Hf O O Hf Hf Hf O O O O Hf O Hf Hf Hf Ho O Ho O Ho O U Ho O Ho O O O O O O U O O O O O Ho", "tags": "11011110011110101111101110110111100101000000001100000110011111001001000012212211222112212211122211111112211121121222122111212212221122222111122111111111111111111111111", "positions_angstrom": [[4.253, 1.832, 9.561], [2.015, 8.602, 9.594], [0.545, 3.571, 9.052], [1.621, 2.393, 9.6], [10.22, 4.214, 10.283], [1.519, 4.207, 13.494], [4.295, 0.731, 12.34], [4.433, 6.752, 5.465], [5.133, 9.379, 5.961], [6.573, 10.207, 14.191], [4.832, 5.431, 9.696], [8.758, 4.937, 10.568], [1.41, 6.855, 12.708], [8.955, 9.348, 7.101], [8.655, 6.178, 13.349], [5.259, 4.156, 5.521], [0.495, 8.105, 12.241], [1.007, 10.101, 14.586], [0.741, 9.507, 13.048], [4.152, 9.882, 13.279], [2.017, 6.204, 15.151], [8.358, 6.497, 8.355], [5.084, 9.64, 14.597], [1.945, 5.308, 18.602], [2.828, 1.189, 11.654], [4.256, 7.725, 7.902], [8.871, 6.413, 9.881], [9.482, 2.555, 14.278], [6.817, 6.023, 8.279], [5.427, 5.894, 16.552], [9.241, 7.824, 18.83], [8.601, 5.093, 17.15], [5.651, 0.902, 9.587], [9.848, 2.943, 8.078], [9.446, 10.3, 8.315], [1.906, 8.947, 15.308], [4.066, 5.213, 5.899], [2.772, 1.27, 10.003], [5.896, 3.523, 7.931], [5.955, 1.586, 6.006], [10.474, 4.151, 5.788], [6.244, 3.152, 6.385], [1.408, 8.662, 8.138], [2.59, 8.597, 5.898], [10.284, 9.016, 6.176], [8.441, 7.936, 7.675], [1.964, 7.541, 16.113], [2.65, 10.146, 9.675], [6.064, 0.06, 6.619], [7.864, 3.404, 6.199], [1.165, 8.214, 6.605], [2.559, 4.74, 5.451], [1.379, 4.453, 7.954], [7.244, 1.269, 9.529], [5.371, 0.248, 11.124], [1.242, 4.994, 6.403], [0.971, 6.608, 6.434], [2.794, 7.11, 9.693], [1.164, 5.717, 13.842], [8.672, 0.339, 9.705], [8.09, 9.506, 10.404], [7.348, 4.268, 10.041], [9.262, 3.897, 6.863], [3.867, 6.323, 8.692], [8.729, 5.082, 12.149], [5.434, 0.229, 8.119], [4.122, 8.143, 6.304], [9.738, 1.17, 10.578], [6.134, 4.733, 8.992], [9.126, 5.378, 7.505], [7.634, 10.082, 6.462], [3.843, 5.244, 7.498], [8.185, 0.866, 14.918], [5.669, 8.306, 22.536], [5.668, 11.03, 22.342], [8.966, 3.664, 20.323], [9.168, 8.306, 22.534], [7.42, 5.82, 24.297], [5.925, 6.034, 14.617], [10.019, 10.178, 15.332], [9.171, 11.029, 22.343], [0.418, 3.379, 24.347], [9.168, 4.527, 23.924], [3.721, 5.145, 17.453], [7.4, 0.72, 18.556], [3.917, 5.82, 24.297], [9.166, 3.055, 22.534], [0.614, 6.768, 18.91], [3.918, 8.628, 24.349], [7.418, 3.378, 24.352], [9.333, 9.198, 20.402], [9.395, 10.323, 18.521], [8.923, 2.302, 18.786], [9.17, 9.776, 23.926], [0.419, 8.628, 24.349], [0.419, 0.571, 24.3], [4.366, 4.469, 19.182], [7.65, 6.425, 18.872], [8.8, 0.345, 13.053], [4.626, 4.943, 13.834], [9.658, 5.36, 19.546], [7.44, 7.501, 20.668], [0.545, 10.355, 20.334], [0.417, 5.821, 24.297], [2.169, 4.526, 23.924], [5.407, 8.112, 17.034], [3.904, 7.799, 20.831], [7.278, 7.119, 13.329], [7.418, 0.569, 24.299], [3.518, 3.57, 16.381], [7.782, 5.117, 14.505], [9.17, 5.78, 22.34], [10.542, 2.794, 16.848], [2.169, 11.029, 22.342], [5.669, 5.78, 22.341], [5.669, 3.055, 22.537], [1.611, 10.732, 17.609], [5.669, 4.527, 23.924], [7.418, 7.191, 22.824], [0.38, 7.678, 20.796], [7.403, 2.299, 20.773], [7.451, 10.025, 20.198], [2.169, 3.055, 22.534], [7.381, 7.621, 16.966], [3.918, 3.379, 24.35], [3.918, 1.94, 22.825], [5.664, 3.236, 20.139], [7.419, 8.628, 24.351], [2.168, 5.78, 22.341], [2.169, 9.776, 23.925], [3.86, 10.19, 19.887], [5.746, 9.715, 18.334], [0.418, 7.19, 22.823], [5.669, 9.777, 23.926], [0.417, 1.94, 22.824], [2.168, 8.307, 22.533], [3.918, 0.57, 24.3], [5.75, 1.935, 18.605], [5.675, 7.213, 18.876], [2.295, 9.16, 20.521], [0.524, 7.376, 16.886], [7.418, 1.941, 22.826], [3.918, 7.191, 22.823], [5.602, 8.75, 20.214], [9.187, 8.804, 16.883], [10.056, 5.858, 14.287], [2.38, 3.863, 20.293], [5.26, 8.017, 14.867], [0.036, 1.499, 12.518], [7.719, 10.491, 16.679], [9.149, 3.886, 15.78], [3.364, 3.274, 14.263], [3.948, 2.47, 20.814], [3.911, 0.764, 18.005], [4.734, 1.93, 13.271], [0.352, 2.767, 20.529], [7.163, 4.654, 19.729], [9.45, 7.656, 12.567], [4.592, 10.073, 16.083], [1.55, 1.064, 14.259], [0.45, 1.42, 18.56], [7.628, 2.539, 15.964], [0.858, 8.476, 10.72], [2.262, 2.293, 18.756], [3.348, 7.334, 16.944], [1.912, 8.27, 18.888], [7.653, 9.169, 12.369]]}, "notes_on_the_results": {"known_limit": "Where our DFT code holds a lanthanide's 4f shell in the core, it uses pslibrary's PAW files with an added f projector. That projector was set by agreement with VASP, so a repeat in VASP isn't wholly independent. "}, "run_times": ["melt and quench of 2 cells with the learned potential PET-MAD, 64 runs (167 atoms): 2,405 to 5,706 s each on 4 vCPUs (AMD EPYC, Intel Xeon).", "r²SCAN relaxation in our DFT code, 128 runs (167 atoms): 357 to 2,439 s each on 16 vCPUs (AMD EPYC, Intel Xeon).", "HSE06 single point in our DFT code, 4 runs (167 atoms): 671 to 1,507 s each on 16 vCPUs (AMD EPYC, Intel Xeon)."]}